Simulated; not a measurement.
{"formula": "Sr2NiPt2", "space_group": "Immm", "property": "plasma frequency and Fermi velocity", "method": {"name": "r²SCAN", "program": "The DFT code and BoltzTraP2 26.3.1", "known_error": "In our tests on 28 metals, its plasma frequencies missed the measured ones by 13% in the median and were mostly too high, most of all in the magnets Fe and FeSn, at 1.7 and 2.6 times the measured."}, "notes": ["BoltzTraP2 interpolated the bands from 903 irreducible k-points. The sums over the Fermi surface are at 300 K, without spin–orbit coupling. The plasma frequency is Drude's, unscreened. All electrons are taken to have one mean free path λ, which isn't calculated. Correlations that make electrons heavier are left out."], "structure": {"cell": {"a": 4.349, "b": 5.505, "c": 9.273}, "sites": [["Sr", "4i", 0, 0, 0.3059], ["Ni", "2b", 0, 0.5, 0.5], ["Pt", "4g", 0, 0.2458, 0]], "relaxed_in": "r²SCAN", "starting_structure": "a calculated one from the Alexandria database"}, "values": {"plasma_frequency_eV": 3.26, "rms_fermi_velocity_1e5_m_per_s": 4.45, "resistivity_times_mean_free_path_1e-16_ohm_m2": 22.4, "lowest_plasma_frequency_eV": 2.43, "highest_plasma_frequency_eV": 3.76, "resistivity_times_mean_free_path_along_best_axis_1e-16_ohm_m2": 16.4, "resistivity_times_mean_free_path_along_worst_axis_1e-16_ohm_m2": 42.9}, "ground_state": {"method": "r²SCAN", "program": "dft", "energy_above_hull_meV_per_atom": 59, "magnetic_order": "none"}, "notes_on_the_results": {"notes": ["The plasma frequency is 3.76 eV along a, 3.45 along b and 2.43 along c, with a root mean square of 3.26. On their own k-mesh, these sums have 0.46 states per eV and atom at the Fermi level.", "The resistivity times λ is 16.4 × 10⁻¹⁶ Ω m² along a, 20.0 along b and 42.9 along c, with a harmonic mean of 22.4."]}, "run_times": {"this_property": ["r²SCAN single point with band energies, 4 runs (5 atoms, 432 k-points): from 18 s (bands at 132 k-points) to 30 s (bands at 320 k-points) on 4 vCPUs (AMD EPYC), summing to 97 s.", "r²SCAN single point with band energies (5 atoms, 432 k-points, bands at 903 k-points): 12 s on 16 vCPUs (AMD EPYC).", "BoltzTraP2, band interpolation and Boltzmann transport, 3 runs (5 atoms, 4 bands): from 5 s (132 irreducible k-points) to 10 s (903 irreducible k-points) on 4 vCPUs (AMD EPYC), summing to 21 s.", "Together these used 11 vCPU-minutes."]}}